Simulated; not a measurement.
{"formula": "SrAl2Se4", "space_group": "Cccm", "property": "Seebeck coefficient against doping and temperature", "of": {"carriers": "electrons"}, "method": {"name": "Boltzmann equation at a constant relaxation time, on HSE06's bands with spin–orbit coupling, as our own script fitted them to its levels and r²SCAN's", "program": "The DFT code and BoltzTraP2 26.3.1"}, "notes": ["BoltzTraP2 interpolated the bands from 247 k-points that symmetry leaves distinct, and misses further points near the edges by about 2 meV.", "Each mass is that of one parabolic band with as many electrons and the same conductivity or Seebeck coefficient.", "The values without an axis are for grains of all orientations side by side.", "While one sign of carrier conducts, the coefficient depends on how the relaxation time changes with energy, and not on its length. The second set of values has scattering in proportion to the density of states, which in doped crystals missed measurements by more, nearly always falling short, and sometimes had the wrong sign.", "The highest power factor is sought among the dopings of 10¹⁷ to 10²¹ per cm³ that give the coefficient the carriers' own sign, and leave the Fermi level within 0.5 eV of the gap.", "Doping only moves the Fermi level in the static crystal's bands, which is crude at 10²¹ per cm³. Phonon drag and polarons are left out, and whether the crystal can be so doped or so heated isn't calculated.", "The remaining notes are on the crystal's structure and ground state.", "The gap in r²SCAN+rVV10 is typically 20 to 30% too narrow, by our tests."], "caution": "Some of these results are doubtful; see the notes after them.", "structure": {"cell": {"a": 6.204, "b": 10.927, "c": 10.959}, "sites": [["Sr", "4a", 0, 0, 0.25], ["Al", "8l", 0.001, 0.2591, 0], ["Se", "8k", 0.25, 0.25, 0.1672], ["Se", "8l", 0.2365, 0.9167, 0]], "relaxed_in": "r²SCAN+rVV10", "starting_structure": "a calculated one from the Materials Project"}, "values": {"net_doping_per_cm3": [1e+18, 1e+19, 1e+20, 1e+21], "seebeck_coefficient_microvolt_per_K": {"300 K": [-454, -272, -128, -43], "600 K": [-594, -398, -217, -84], "900 K": [-669, -472, -280, -120]}, "seebeck_coefficient_with_scattering_by_density_of_states_microvolt_per_K": {"300 K": [-295, -127, -53, 16], "600 K": [-457, -265, -108, 3], "900 K": [-548, -352, -169, -27]}, "seebeck_coefficient_by_axis_microvolt_per_K": {"a": {"300 K": [-468, -286, -136, -34], "600 K": [-600, -403, -218, -72], "900 K": [-666, -468, -275, -108]}, "b": {"300 K": [-430, -252, -120, -58], "600 K": [-589, -394, -220, -110], "900 K": [-681, -484, -296, -145]}, "c": {"300 K": [-449, -266, -119, -49], "600 K": [-586, -390, -211, -87], "900 K": [-666, -468, -278, -122]}}, "conductivity_over_relaxation_time_1e18_per_ohm_m_s": {"300 K": [0.084, 0.79, 6.7, 39], "600 K": [0.059, 0.59, 5.4, 33], "900 K": [0.043, 0.42, 4.0, 28]}, "conductivity_over_relaxation_time_by_axis_1e18_per_ohm_m_s": {"a": {"300 K": [0.12, 1.1, 10, 63], "600 K": [0.091, 0.9, 8.4, 51], "900 K": [0.065, 0.65, 6.2, 41]}, "b": {"300 K": [0.057, 0.52, 3.8, 23], "600 K": [0.036, 0.35, 3.1, 21], "900 K": [0.026, 0.26, 2.5, 19]}, "c": {"300 K": [0.077, 0.73, 5.8, 32], "600 K": [0.052, 0.51, 4.6, 28], "900 K": [0.036, 0.36, 3.4, 23]}}, "fermi_level_above_the_conduction_band_bottom_eV": {"300 K": [-0.05, 0.01, 0.1, 0.27], "600 K": [-0.2, -0.08, 0.05, 0.24], "900 K": [-0.38, -0.21, -0.02, 0.21]}, "conductivity_mass_in_electron_masses": {"300 K": [0.34, 0.35, 0.42, 0.71], "600 K": [0.47, 0.48, 0.53, 0.85], "900 K": [0.66, 0.67, 0.7, 1.0]}, "seebeck_mass_in_electron_masses": {"300 K": [0.73, 0.81, 1.1, 1.4], "600 K": [1.1, 1.1, 1.2, 1.5], "900 K": [1.3, 1.3, 1.3, 1.5]}, "highest_power_factor_over_relaxation_time_1e10_W_per_m_K2_s": {"300 K": 11, "600 K": 29, "900 K": 44}, "doping_at_that_power_factor_per_cm3": {"300 K": 1e+20, "600 K": 3e+20, "900 K": 5e+20}, "seebeck_coefficient_at_that_power_factor_microvolt_per_K": {"300 K": -114, "600 K": -142, "900 K": -163}, "gap_of_these_bands_eV": 4.05}, "ground_state": {"method": "r²SCAN+rVV10", "program": "dft", "energy_above_hull_meV_per_atom": 0, "magnetic_order": "none"}, "notes_on_the_results": {"notes": ["The bands are r²SCAN's, corrected by a fit to HSE06's own levels at 49 k-points. Near the edges the fit misses a point that is left out of it by about 17 meV, on average.", "The bands have a gap of 4.05 eV, against a gap of 3.64 eV in r²SCAN with spin–orbit coupling.", "Within 0.3 eV of their bottom, the conduction bands have minima at Γ (one valley), at the zone-boundary point k = (0, 1, 0) (one valley, 0.03 eV higher), at a point near k = (0.54, 0.01, 0) (2 valleys, 0.06 eV higher) and at a point near k = (0, 0, 0.14) (2 valleys, 0.20 eV higher). Here k is in the reciprocal axes of the conventional cell. Near the conduction band's bottom the fit misses one of HSE06's own levels by 33 meV, so a valley there may be only the fit's, and the electrons' masses and coefficients may be well off. Valleys with a barrier of under 15 meV between them count as one."], "on_the_method": {"known_error": "In our only tests with gaps over 1 eV in r²SCAN, on three oxides and TiCoSb, whose gaps reach 2.2 eV, it fell short of all 14 measured coefficients, typically by a third."}}, "run_times": {"this_property": ["r²SCAN single point, 2 runs (14 atoms): 10 s (32 k-points) and 17 s (108 k-points) on 4 vCPUs (AMD EPYC).", "r²SCAN single point with band energies (14 atoms, 32 k-points, bands at 57 k-points): 11 s on 16 vCPUs (AMD EPYC).", "r²SCAN single point with band energies (14 atoms, 32 k-points, bands at 26 k-points): 15 s on 4 vCPUs (AMD EPYC).", "r²SCAN+SOC single point with band energies, 8 runs (14 atoms, 32 k-points): from 14 s (bands at 7 k-points) to 52 s (bands at 70 k-points) on 16 vCPUs (AMD EPYC), summing to 4.2 min.", "Gaussian-process model of a hybrid's correction to the bands, 4 runs: 1 to 2 s each on 4 vCPUs (Intel Xeon), summing to 6 s.", "HSE06+SOC single point with band energies, 4 runs (14 atoms, 16 k-points, light settings): from 1.9 min (bands at 9 k-points) to 2.4 min (bands at 12 k-points) on 32 vCPUs (AMD EPYC), summing to 8.3 min.", "BoltzTraP2, band interpolation and Boltzmann transport (14 atoms, 16 bands, 247 irreducible k-points): 10 s on 4 vCPUs (Intel Xeon).", "BoltzTraP2, band interpolation and search for valleys (14 atoms, 16 bands, 247 irreducible k-points): 6 s on 4 vCPUs (Intel Xeon).", "Together these used 5.7 vCPU-hours."]}}